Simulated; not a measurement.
{"film": "amorphous InGaZnO₄ (cooled at 3 K/ps)", "defect": "one added H", "method": "Plane-wave PAW DFT in VASP 6.6.1, with the potentials In_d, Ga_d_GW, Zn, O and H, at 450 eV, in a periodic amorphous cell of about 72 metal atoms, made self-consistent at the one k-point (¼, ¼, ¼). Each run begins with a rough one in PBEsol, which in a charged cell gives a BRMIX warning, as it starts from neutral atoms. Every run is a single point at a structure that r²SCAN relaxed in our DFT code, in a cell that a learned potential had quenched. A defect's structure is a minimum from a search about one site. It needn't be the lowest there, nor its charge the stable one. The cell has one defect for about 100 O, and a uniform background cancels any charge. Its O are matched to the perfect film's by the least movement, which also names any vacant site, and a distance from the defect is from the nearest of that site and its H. r²SCAN and LAK are meta-GGAs, and HSE06 is a screened hybrid. A shift is a core electron's binding energy, as XPS sees it, less its element's mean in the perfect cell. An initial-state shift has no hole, and is that of the depth of r²SCAN's 1s level, for the metals too. A shift with the hole comes from the cost in total energy of taking an electron from one atom's O 1s, In 3d, Ga 2p or Zn 2p shell and out of the cell, while the valence electrons relax, without spin, and the atoms and the other core electrons are held. That cost less the 1s level's depth is set against its mean over eight O, or two atoms of that metal, drawn at random from the perfect cell, and the difference is added to the initial-state shift. A defect's cell is aligned with the perfect one on the levels of the half of the atoms that lie furthest from the defect. The atoms described are any hydroxyl's O, the nearest metal to any H on metal and, where electrons are trapped, the nearby metal or pair of metals whose spheres gain most s electrons in r²SCAN. Beside an H, those must also match the metals that hold the electrons in our DFT code. If that leaves no O or no metal, the most changed one is added, which is that within 4 Å whose 1s level the defect moves most, up or down. In, Ga and Zn count as bonded to O within 2.65, 2.35 and 2.5 Å, and to H within 2.45, 2.2 and 2.25, and H to O within 1.3.", "film's_making": "The film is modelled by 8 cubic, periodic and stoichiometric cells of 168 atoms, with no surface and no hydrogen of their own. A learned potential cooled each from a melt, at 3 K/ps from 1,900 to 700 K, at no pressure. r²SCAN relaxed the cells to zero pressure, though a cube keeps a shear stress of about 1 GPa, and aged them: it put a vacancy (neutral, and +2) or a proton at each O, or a hydride beside each metal atom, relaxed, undid that and relaxed again, and kept any form that was over 0.04 eV lower with no O–O or metal–metal bond. A wider search can still find lower ones. A sputtered or ALD film isn't made so, and its structure may differ.", "known_errors": "An initial-state shift can have the wrong sign beside a defect: in our first 450 or so defects, r²SCAN's hole added 0.4 to 1.0 eV at a hydroxyl, and took 0.3 to 1.0 eV from a metal with trapped electrons, 0.2 ± 0.1 from a hydride's metal and 0.1 ± 0.2 from an O beside a vacancy. Beside a charged defect that was alone, with no free carriers, the shifts would be roughly 0.2 eV higher for each positive charge and lower for each negative one, which can be 100% of them, and that isn't added. The few drawn atoms leave the zero of the shifts with a hole unsure by about 0.04 eV, or 8% of a shift of 0.5 eV. In five defects' cells, a cutoff of 600 eV or four k-points moved r²SCAN's shifts by at most 0.01 eV, or 2% of their mean size. Between gases, such shifts were within about 5% of those of PySCF with all electrons, though each metal had only two or three gases. No larger cell was tried, and no second code has repeated a film.", "lab_check": "Against hydroxyls' measured O 1s shifts in eight crystalline hydroxides and oxyhydroxides, r²SCAN's were 14% (0.16 eV) off on average, mostly too small, which passes our bar of 25%. LAK's and HSE06's were 12% off. In amorphous InGaZnO₄, ZnGa₂O₄ and ZnAl₂O₄, seven separations of O 1s from a metal's line, less the same in that metal's own oxide, were 92% (0.23 eV) off in r²SCAN, which misses that bar, though the sources themselves scatter by 0.1 to 0.3 eV. The shifts of metal–metal bonds in GaSe and InSe had the right sign and were 33% too small, but are too few for a test. No shift at a vacancy or a hydride was checked.", "series": "XPS shifts: added H atoms in amorphous InGaZnO₄ (cooled at 3 K/ps)", "cell": {"name": "cell 3, site 72", "atoms_with_no_defect": "In24 Ga24 Zn24 O96", "side_Å": 12.85, "film's_density_g/cm³": 5.88}, "charge": "−1", "hydrogen_is": "a hydroxyl", "atoms_within_4_Å_of_the_defect_or_described_below,_by_their_numbers_in_this_cell,_xyz_in_Å": "H 168: 0.00 0.00 0.00; O 119: -0.43 0.35 -0.83; O 89: -0.05 -0.72 1.42; Ga 46: -1.57 0.27 1.67; Zn 64: -2.18 -0.65 -1.11; Zn 69: 0.45 0.12 -2.53; O 82: -1.39 2.04 1.09; In 3: -1.44 2.31 -1.15; O 102: -2.86 -0.65 0.69; Zn 61: 1.22 -0.20 2.82; In 13: 0.39 -2.87 1.17; O 72: 1.80 1.46 -2.24; In 15: 3.08 0.45 1.29; O 95: -1.11 -3.22 -0.28; O 126: 2.04 -2.76 -0.30; O 108: 2.33 2.55 0.59; O 105: -1.80 -1.45 -2.72; Ga 43: 1.77 2.90 -1.18; O 151: -3.22 1.19 -1.31; O 78: -1.10 1.36 -3.24; O 150: 1.14 -1.46 -3.35; O 98: 0.14 3.70 -1.28; Zn 52: -2.72 -2.70 0.82; O 99: -1.94 0.14 3.46", "about_this_form": ["In r²SCAN this form's highest filled level lies over the conduction edge or within 0.3 eV of it, so in a larger cell the band may take its electrons.", "Its H is bonded as at charge +1, and metals nearby trap the two further electrons. Except in Ga-rich films with no In, such forms nearly always lie over their site's form at +1 in HSE06, even with the Fermi level at the conduction edge."], "atoms": [{"line": "O 1s of atom 119", "is": "a hydroxyl's O", "neighbours_(and_how_many_O_each_metal_has)": "Zn at 1.93 Å (4 O), Zn at 2.04 Å (4 O), In at 2.23 Å (6 O); H at 0.999 Å", "from_the_defect_Å": 1.0, "in_the_perfect_film": "Ga at 1.86 Å (5 O), Zn at 1.88 Å (5 O), In at 2.10 Å (6 O), Zn at 2.15 Å (5 O)", "moved_from_there_Å": 0.39, "initial-state_shift_in_r²SCAN_eV": 0.23, "of_which_the_change_from_the_perfect_film_eV": 1.14, "shift_with_the_hole_eV": {"r²SCAN": 0.77, "LAK": 0.83, "HSE06": 0.74}}, {"line": "In 3d of atom 15", "is": "a metal with a share of the trapped electrons", "neighbours": "O at 2.09, 2.22, 2.32 and 2.33 Å; nearest metal Zn at 2.49 Å", "from_the_defect_Å": 3.37, "in_the_perfect_film": "O at 2.05, 2.07, 2.24, 2.29, 2.34 and 2.56 Å; nearest metal Ga at 3.21 Å", "moved_from_there_Å": 1.44, "s_electrons_gained_in_r²SCAN": 0.25, "initial-state_shift_in_r²SCAN_eV": -0.1, "of_which_the_change_from_the_perfect_film_eV": -0.65, "shift_with_the_hole_eV": {"r²SCAN": -0.58, "LAK": -0.59, "HSE06": -0.64}}, {"line": "Zn 2p of atom 61", "is": "a metal with a share of the trapped electrons", "neighbours": "O at 1.95, 1.96 and 2.10 Å; nearest metal In at 2.49 Å", "from_the_defect_Å": 3.08, "in_the_perfect_film": "O at 1.86, 1.96, 2.02 and 2.08 Å; nearest metal Ga at 2.83 Å", "moved_from_there_Å": 0.48, "s_electrons_gained_in_r²SCAN": 0.06, "initial-state_shift_in_r²SCAN_eV": 0.58, "of_which_the_change_from_the_perfect_film_eV": 0.18, "shift_with_the_hole_eV": {"r²SCAN": -0.06, "LAK": -0.13, "HSE06": -0.12}}], "other_atoms_within_4_Å": {"columns": "the atom (and its neighbours), its distance from the defect in Å, its initial-state shift in r²SCAN, and the change in that from the perfect film, in eV", "rows": ["O 89 (InGaZn, was In2GaZn) 1.60 -0.36 -0.67", "Ga 46 (4 O, was 5 O) 2.31 -0.07 0.53", "Zn 64 (4 O, was 5 O) 2.54 0.17 0.58", "Zn 69 (4 O, was 5 O) 2.57 -0.27 -0.11", "O 82 (InGa2) 2.70 0.25 0.58", "In 3 (6 O) 2.96 0.08 0.47", "O 102 (InGaZn2, was Ga2Zn2) 3.01 0.24 0.99", "In 13 (6 O) 3.13 -0.14 -0.39", "O 72 (GaZn2, was InGaZn2) 3.22 -0.61 -0.78", "O 95 (InGaZn) 3.42 -0.14 0.12", "O 126 (In3, was In4) 3.45 -0.09 -0.87", "O 108 (InGa2Zn) 3.50 0.17 -0.17", "O 105 (InZn2, was InZn3) 3.57 -0.35 0.10", "Ga 43 (4 O) 3.60 -0.17 -0.05", "O 151 (In2Zn2) 3.67 -0.15 0.10", "O 78 (In3Zn) 3.68 -0.29 -0.12", "O 150 (InGaZn) 3.83 0.19 -0.12", "O 98 (InGaZn) 3.91 0.05 0.34", "Zn 52 (4 O, was 5 O) 3.92 0.09 0.36", "O 99 (InGa2Zn, was Ga2Zn) 3.97 -0.05 0.25"]}, "initial-state_shifts_in_r²SCAN_of_the_cell's_95_O_other_than_a_hydroxyl's": {"mean_change_from_the_perfect_film_of_the_13_within_4_Å_eV": -0.02, "greatest_eV": {"here": 1.1, "at_the_same_sites_in_the_perfect_film": 1.07}, "number_over_+0.8_eV": {"here": 2, "at_the_same_sites_in_the_perfect_film": 1}}, "rough_addition_to_the_shifts_beside_the_defect_if_it_were_alone,_with_no_background_or_free_carriers,_as_a_point_charge_in_the_film's_calculated_static_permittivity_eV": -0.21, "mean_seconds_for_one_hole_on_16_vCPUs,_with_the_last_two_starting_from_r²SCAN's_orbitals": {"the start in PBEsol": 236, "r²SCAN": 421, "LAK": 544, "HSE06": 2554}, "run_times": ["r²SCAN ground state, with core levels and field gradients, in VASP, 2 runs (168 to 169 atoms): 680 to 847 s each on 16 vCPUs (AMD EPYC, Intel Xeon).", "single points with a core hole in r²SCAN, then LAK, then HSE06, in VASP, 3 runs (169 atoms): 3,569 to 4,100 s each on 16 vCPUs (AMD EPYC, Intel Xeon).", "LAK ground state, with core levels and field gradients, in VASP (169 atoms): 763 s on 16 vCPUs (AMD EPYC).", "HSE06 ground state, with core levels and field gradients, in VASP (169 atoms): 3,061 s on 16 vCPUs (Intel Xeon)."]}